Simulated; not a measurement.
{"formula": "Co2PtTe6", "space_group": "P-31m", "property": "relaxed structure and formation energy", "method": {"name": "r²SCAN+rVV10", "program": "dft", "known_error": "On layered crystals in our tests, it missed measured formation enthalpies by 0.08 eV per atom and volumes by 1.9% on average. Its competing phases and elements may have used any of our builds. Put on one zero, their energies agreed within 0.13 meV per atom in nine of ten, but about one magnetic run in fifty ended in another state."}, "notes": ["A learned potential took the relaxation's first steps, and DFT finished it. No distortion of lower symmetry was looked for, except any that an order of spins or orbitals brings, so the crystal may be unstable against one.", "The values with spin–orbit coupling rest on a further run, with no atom moved. All the others leave it out.", "The hull is built from a list of measured and predicted phases of these elements, in the same method. Most of those were relaxed by a learned potential and then loosely by DFT, which in a few left the potential's cell as it was.", "In our tests the cohesive energies of 22 transition metals missed by 0.4 eV per atom on average, and a compound carries its elements' errors in proportion.", "The states at the Fermi level are averaged over about 0.1 eV.", "The formation energy is relative to ferromagnetic fcc Co (lower in r²SCAN+rVV10 than its usual form), fcc Pt and trigonal Te.", "Our list of phases has no other structure of this formula, so none was compared."], "values": {"formation_energy_eV_per_atom": -0.264, "energy_above_hull_meV_per_atom": 11, "cohesive_energy_eV_per_atom": 3.72, "band_gap_eV": 0.0, "states_at_fermi_level_per_eV_per_atom": 0.41, "unenhanced_sommerfeld_coefficient_mJ_per_K2_per_mol_of_atoms": 0.97, "density_g_per_cm3": 8.53, "volume_Å3_per_atom": 23.33, "magnetic_order": "none", "formation_energy_with_spin_orbit_eV_per_atom": -0.258, "band_gap_with_spin_orbit_eV": 0.0, "states_at_fermi_level_with_spin_orbit_per_eV_per_atom": 0.37, "dimensions_of_bonding": 2, "is_polar": false, "nearest_neighbours_Å": {"Co–Te": 2.55, "Pt–Te": 2.68}, "neighbours": {"Co": "6 Te at 2.55 Å [CoTe₆ octahedron, angles 81 to 96°]", "Pt": "6 Te at 2.68 Å [PtTe₆ octahedron, angles 82 to 98°]", "Te": "2 Co at 2.55 Å and 1 Pt at 2.68 Å"}, "shortest_distances_of_other_pairs_Å": {"Co–Co": 3.87, "Co–Pt": 3.87}, "lowest_mixture_of_other_formulas": [{"formula": "CoTe2", "space_group": "Pnnm", "share_of_atoms": 0.5, "formation_energy_eV_per_atom": -0.192, "structure_is_from": "the Materials Project"}, {"formula": "CoPt2Te6", "space_group": "P-31m", "share_of_atoms": 0.5, "formation_energy_eV_per_atom": -0.358, "structure_is_by_analogy": true}], "energy_above_that_mixture_meV_per_atom": 11}, "structure": {"cell": {"a": 6.702, "c": 5.396}, "sites": [["Co", "2c", "1/3", "2/3", 0], ["Pt", "1a", 0, 0, 0], ["Te", "6k", 0.3483, 0, 0.2434]], "relaxed_in": "r²SCAN+rVV10", "before_relaxation": {"source": "a calculated one from the Alexandria database", "space_group": "P-31m", "cell": {"a": 6.77, "c": 5.441}, "sites": [["Co", "2c", "1/3", "2/3", 0], ["Pt", "1a", 0, 0, 0], ["Te", "6k", 0.3499, 0, 0.2413]]}}, "notes_on_the_results": {"notes": ["Through its 6 Te, Co shares edges with 3 Co and 3 Pt. Through its 6 Te, Pt shares edges with 6 Co.", "The strongest bonds, judged by their lengths, form layers, and the shortest contact between those is Te–Te at 3.44 Å.", "The relaxed crystal is itself among the listed phases, one from Alexandria.", "No lower state came from starting with parallel or opposed spins."]}, "run_times": {"relaxation_and_ground_state": ["The learned potential PET-OMat, first guess at the structure, which DFT may not use (9 atoms): 13 s on 4 vCPUs (AMD EPYC).", "r²SCAN+rVV10 single point, 11 runs (9 atoms): from 10 s (162 k-points, light settings) to 32 s (175 k-points, spin-polarised, light settings) on 4 vCPUs (AMD EPYC), summing to 3.8 min.", "r²SCAN+rVV10 single point, 7 runs (18 atoms, spin-polarised, light settings): from 15 s (81 k-points) to 30 s (96 k-points) on 16 vCPUs (AMD EPYC), summing to 2.5 min.", "r²SCAN+rVV10 relaxation, 2 runs (9 atoms): 12 s (576 k-points, 2 steps) and 14 s (252 k-points, 7 steps) on 16 vCPUs (AMD EPYC).", "r²SCAN+rVV10 single point with band energies (9 atoms, 288 k-points, bands at 138 k-points): 13 s on 16 vCPUs (AMD EPYC).", "r²SCAN+rVV10 single point with density of states (9 atoms, 96 k-points, 768-point k-mesh for the density of states): 9 s on 16 vCPUs (AMD EPYC).", "r²SCAN+rVV10+SOC single point with density of states (9 atoms, 96 k-points, 768-point k-mesh for the density of states): 21 s on 16 vCPUs (AMD EPYC).", "Together these used 75 vCPU-minutes."]}}